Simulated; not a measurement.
{"formula": "Pa6NCl15", "space_group": "Im-3m", "property": "band gap", "method": {"name": "HSE06, without phonons or spin–orbit coupling", "program": "dft", "known_error": "We have no test on such magnets, and in our tests on four magnetic dioxides of actinides HSE06 missed the measured gap by 0.3 eV on average."}, "notes": ["The least direct gap is taken within one spin.", "HSE06's band edges were sought on its k-mesh, at points where the ground state's bands lie at or near their edges, and where its own levels pointed to a narrower gap. So a place that symmetry doesn't fix is usually taken from those bands, and is only rough.", "Spin–orbit coupling, which is left out, splits a partly filled f shell, and may change this gap markedly.", "Coordinates of k are in the reciprocal axes of the conventional cell.", "The remaining notes are on the crystal's structure and ground state.", "Few compounds of Pa have been made, so a missing competing phase is likelier than usual.", "A partly filled 5f shell has several states in r²SCAN, and a calculation can end in one that is up to 0.1 eV per atom above the lowest, with another gap and another ranking of the magnetic orders.", "r²SCAN puts the filled 5f levels of protactinium too high and the empty ones too low, so the real gap may be much wider than r²SCAN's, as it was by 1.5 to 2 eV in our tests of three dioxides.", "r²SCAN+rVV10 can choose the wrong magnetic order, or give one to a crystal that really has none."], "caution": "Some of these results are doubtful; see the notes after them.", "structure": {"cell": {"a": 10.496}, "sites": [["Pa", "12e", 0.2336, 0, 0], ["N", "2a", 0, 0, 0], ["Cl", "6b", 0, 0.5, 0.5], ["Cl", "24h", 0, 0.2567, 0.2567]], "relaxed_in": "r²SCAN+rVV10", "starting_structure": "a calculated one from the Alexandria database"}, "values": {"band_gap_eV": 0.98, "gap_type": "indirect", "valence_top_at": "near k = (0.47, 0.47, 0.47)", "conduction_bottom_at": "H", "least_direct_gap_eV": 1.12, "least_direct_gap_at": "near k = (0.47, 0.47, 0.47)", "band_gap_with_spin_orbit_eV": null, "sizes_of_the_largest_moments_within_atomic_spheres_μB": {"Pa": 0.79}}, "ground_state": {"method": "r²SCAN+rVV10", "program": "dft", "energy_above_hull_meV_per_atom": 106, "band_gap_eV": 0.43, "band_gap_with_spin_orbit_eV": 0.32, "magnetic_order": "ferromagnetic", "kind_of_order_is_decided_in_this_method": false}, "notes_on_the_results": {"notes": ["Both edges belong to the minority spin.", "HSE06's state is the lower of two that were found with the d or f orbitals filled differently, by 19 meV per atom.", "HSE06's run for the gap ends with other moments than the ground state's: the net moment per formula unit goes from 4.00 to 6.00 μB.", "HSE06 with spin–orbit coupling isn't set up here for magnets. The change that the coupling makes in r²SCAN+rVV10 would leave a gap of 0.86 eV, but what it does to this partly filled shell there needn't hold in HSE06.", "The remaining notes are on the crystal's structure and ground state.", "The ground state's moments on protactinium are the spins alone, without the orbital moments that spin–orbit coupling brings. The real moments on protactinium, and their order, may be quite different, or they may vanish.", "The magnetic order is undecided, since the lowest states are too close to rank with confidence."]}, "run_times": {"this_property": ["HSE06 single point with band energies (22 atoms, 3×3×3 k-mesh, bands at 5 k-points, spin-polarised): 13 min on 16 vCPUs (Intel Xeon).", "HSE06 single point with band energies (22 atoms, 3×3×3 k-mesh, bands at 5 k-points, spin-polarised): 6.4 min on 32 vCPUs (Intel Xeon).", "PBEsol+U single point, 2 runs (22 atoms, 2×2×2 k-mesh, spin-polarised): 30 to 37 s each on 4 vCPUs (Intel Xeon).", "PBEsol+U search for the lowest filling of the orbitals (22 atoms, 2×2×2 k-mesh, spin-polarised, light settings): 92 s on 4 vCPUs (Intel Xeon).", "Together these used 7.0 vCPU-hours."]}}